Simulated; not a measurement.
{"formula": "LaPO4", "space_group": "P2_1/c", "property": "relaxed structure and ground state", "method": {"name": "PBEsol", "program": "VASP 6.6.1", "in_general": "The crystal is relaxed with density functional theory in VASP, a plane-wave PAW code, using PBEsol, a GGA functional, with spin. DFT starts from a learned potential's guess (PET-MAD or PET-OMat) where that lies near the starting structure, and from the starting structure too where the guess goes far. A few collinear magnetic orders are tried wherever a moment survives, and the relaxation keeps the starting symmetry unless such an order lowers it. All this is at 0 K, for perfectly ordered crystals, without zero-point energy, spin–orbit coupling, a Hubbard U or long-range dispersion forces. VASP gives the energies, forces and stresses, and our own optimiser moves the atoms and the cell, with the stress corrected for the finite cutoff."}, "values": {"volume_Å3_per_atom": 12.65, "density_g_per_cm3": 5.12, "formation_energy_eV_per_atom": -3.119, "band_gap_eV": 4.85, "least_direct_gap_eV": 4.85, "magnetic_order": "none"}, "structure": {"cell": {"a": 6.465, "b": 7.065, "c": 8.24, "beta": 126.23}, "sites": [["La", "4e", 0.1822, 0.1594, 0.2829], ["P", "4e", 0.3076, 0.6635, 0.1954], ["O", "4e", 0.1145, 0.6685, 0.6182], ["O", "4e", 0.1938, 0.5062, 0.2511], ["O", "4e", 0.3316, 0.6067, 0.0256], ["O", "4e", 0.4162, 0.2151, 0.1276]], "relaxed_in": "PBEsol", "starting_structure": "a measured one from the Crystallography Open Database", "before_relaxation": {"space_group": "P2_1/c", "cell": {"a": 6.503, "b": 7.071, "c": 8.28, "beta": 126.59}, "sites": [["La", "4e", 0.1809, 0.1603, 0.2815], ["P", "4e", 0.3074, 0.6639, 0.1953], ["O", "4e", 0.1165, 0.6685, 0.6201], ["O", "4e", 0.1974, 0.5077, 0.2497], ["O", "4e", 0.327, 0.6071, 0.0252], ["O", "4e", 0.4176, 0.2168, 0.1277]]}}, "measured": ["Measured at an unlisted temperature: a = 6.503 Å, b = 7.071 Å, c = 8.280 Å and β = 126.59° (Ni et al., American Mineralogist 80, 21, 1995; COD 9001647). The relaxed volume is 0.7% smaller. In the measured cell, the relaxed fractional coordinates put every atom within 0.04 Å of its measured place."], "notes_on_the_results": {"notes": ["Relaxed LaPO₄: space group P2_1/c, 24 atoms in the primitive cell, 12.65 Å³ per atom, 5.12 g/cm³", "Neighbours: La has 9 O at 2.46 to 2.77 Å [1 more O at 3.20 Å]. P has 4 O (1 at 1.54, 2 at 1.55 and 1 at 1.56 Å). O1 has 1 P at 1.56 Å and 3 La (1 at 2.59, 1 at 2.67 and 1 at 2.77 Å). O2 has 1 P at 1.55 Å and 2 La at 2.47 and 2.52 Å. O3 has 1 P at 1.55 Å and 2 La at 2.49 and 2.58 Å. O4 has 1 P at 1.54 Å and 2 La at 2.46 and 2.52 Å.", "Formation energy: −3.119 eV per atom, from double hcp La (space group P6_3/mmc), black P (space group Cmce; measured enthalpies start from red P or else from white P, which lies higher) and O₂ molecules.", "Magnetism: no moments survive from a start with parallel spins.", "Band gap (PBEsol): 4.85 eV, direct, at the zone-boundary point k = (0.5, 0, 0). The conduction bands are as low at a point near k = (0.33, 0, −0.33), to within 0.01 eV. Here k is in the reciprocal axes of the conventional cell."]}, "run_times": {"this_calculation": ["VASP, PBEsol single point, 2 runs (24 atoms): 60 s (16 k-points, spin-polarised, light settings) and 2.2 min (72 k-points) on 32 vCPUs.", "The learned potential PET-OMat, finite-difference Hessian to precondition DFT's relaxation (24 atoms): 12 s on 4 vCPUs (AMD EPYC).", "VASP, PBEsol relaxation (24 atoms, 16 k-points, 3 steps): 1.9 min on 32 vCPUs (AMD EPYC).", "VASP, PBEsol single point with band energies (24 atoms, 36 k-points, bands at 129 k-points): 7.5 min on 32 vCPUs (AMD EPYC).", "Together these used 6.8 vCPU-hours."]}}